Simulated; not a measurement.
{"what": "Modifying a surface, as before an etch: added H, on bare W(110)", "coverage": "1 H atom in the cell, which is 1.2 per nm², or 1/12 for each (1×1) cell of the unreconstructed face", "series": "The coverage changes, through 1, 3, 4, 6, 9, 12, 18 and 24 in the cell.", "method": "Plane-wave PAW DFT in our DFT code, with a smooth cutoff centred on 570 eV, a shifted 4×4 mesh, a dipole correction, and Gaussian smearing of 0.2 eV, extrapolated to zero. Slabs and gases were relaxed in r²SCAN+rVV10. RPBE and rev-vdW-DF2 are single points on the r²SCAN+rVV10 structures and lattice, and of those only rev-vdW-DF2 has dispersion. The cell keeps the untreated lattice, so a modified layer can be strained. Energies have no zero-point, thermal or spin–orbit terms, and none is a barrier. Each slab's energy had a search for lower electronic states, spin-polarised ones included. Each gas is the lowest of a few shapes, in each functional's own lowest spin, which needn't be the measured ground state.", "starting_surface": "W₆₀, over 84.8 Å². The slab was cut from the bulk crystal, with 5 atomic layers. The lowest 2 are held at the bulk's places.", "search": "Basin hopping with short anneals, on the learned potentials PET-MAD-XS and PET-MAD-S (1.6), which have no spin, tried 7,212 structures, with the added atoms on the surface, in its bonds and beneath it. The lowest structures with other added elements were also tried here, first on a learned potential. The surface's own atoms could move, but none was added or lost. A structure didn't count if a molecule had come off (but for a hydride that hydrogen bonds hold), if two like added atoms had bonded, if one lay among the held atoms, or if it stood over 6 Å above the starting top. DFT calculated 2 of them and relaxed 2, with PET-MAD-S choosing the optimiser's steps. DFT ranked them without spin, apart from the few that had a search for lower states. The lowest in this cell needn't be the real surface's form, nor one that it can reach.", "known_errors": "This kind's check against measurements passed for structures, and missed for energies and levels. In r²SCAN+rVV10, 25 bond lengths of adatoms on metals, Si and Ge were off by a mean 1.3% (0.03 Å), and the commonest site was right in all 30 layers, though for I on Ni(100) the lowest structure was a rebuilt one, and not the measured overlayer. It overbound H, O, Cl and I on metals by a mean 12% of the bond to the free atom (0.41 eV in 14 cases, against a mark of 8%), and by 28% in the four with a halogen. On those 14, rev-vdW-DF2 erred by 12% and RPBE by 5%. They take the lowest calculated coverage, which can be below the measured one. In r²SCAN+rVV10, eight changes of a work function, ionisation energy or electron affinity were off by a mean 38% (0.51 eV, against a mark of 25%), and 11 of 12 measured signs were right. The largest error was 87% (2.6 eV), for O on diamond, where the search found a rebuilt layer that the real surface needn't have. Against nine measured enthalpies of reactions among main-group gases, the bare electronic energies were off by a mean 2% (0.16 eV) in r²SCAN+rVV10, 8% in RPBE, 5% in rev-vdW-DF2 and 2% in HSE06. Against four of tungsten's fluorides, which also lack spin–orbit coupling, r²SCAN+rVV10 overbound by a mean 7% (0.9 eV). Removal energies haven't been checked against measurements, and aren't etch rates. They can jump by several eV between coverages, with how well the hole heals. Of about 1,600 whose remaining atoms another calculation also reached, a fifth were over 10% lower with the rest in its lowest known form. RPBE's removal energies can be far below the others'. In one test each on Si, TiN and HfO₂, relaxing the slabs in RPBE at its own volume raised them by 1, 5 and 19% (up to 0.65 eV), which closed under a fifth of that difference. A second search, twice as hard and from another seed, ended over 0.05 eV a cell above or below the first in 3 of 78 plain overlayers, and in 33 of 76 rebuilt layers. Those 33 differed by a median 3% of the mean reaction energy (0.04 eV), and four by over 10%. On the same structures and one k-point, VASP differed from our DFT code by a mean 0.7% in both 173 reaction energies (0.01 eV) and 100 removal energies (0.03 eV).", "lowest_structure_in_r²SCAN+rVV10": "The added atoms lie on the surface, and break none of its back bonds.", "reaction_energies_eV (negative is downhill)": [{"reaction": "1/2 H₂(g) → H(surface)", "mean_from_the_starting_surface": {"r²SCAN+rVV10": -0.85, "RPBE": -0.6, "rev-vdW-DF2": -0.71}, "methods_on_its_sign": "they agree"}, {"reaction": "H(g) → H(surface)", "mean_from_the_starting_surface": {"r²SCAN+rVV10": -3.18, "RPBE": -2.89, "rev-vdW-DF2": -3.14}, "methods_on_its_sign": "they agree"}], "taking_off_an_atom": {"about": "The energy to take one atom of the surface into the gas, alone or with ligands from within 5 Å. PET-MAD-S ranked up to 12 unlike atoms that have enough within that reach, mostly with only their own and the nearest others, and DFT relaxed what the easiest of those left behind. That had no further search, so each value is an upper bound on its reaction's energy in this cell. A lone atom was taken from a modified site. Bonds and moves are net changes, since a like atom can drop into the hole. Only these products were tried.", "from_this_surface": [{"leaves_as": "W(g)", "its_unpaired_electrons_in_r²SCAN+rVV10": 6, "energy_eV": {"r²SCAN+rVV10": 10.24, "RPBE": 9.29, "rev-vdW-DF2": 10.39}, "methods_on_the_sign": "they agree", "bonds_cut": {"W–W": 6, "W–H": 1}, "atoms_tried": 2, "largest_move_of_the_rest_Å": 0.33}], "from_the_starting_surface": [{"leaves_as": "W(g)", "its_unpaired_electrons_in_r²SCAN+rVV10": 6, "energy_eV": {"r²SCAN+rVV10": 10.45, "RPBE": 9.5, "rev-vdW-DF2": 10.59}, "methods_on_the_sign": "they agree", "bonds_cut": {"W–W": 6}, "atoms_tried": 1, "largest_move_of_the_rest_Å": 0.06}]}, "the_modified_layer": {"about": "All in r²SCAN+rVV10, as means over each group. For the surface's own atoms, two numbers are the values before and after the modification. Bonds are judged by distance. A back bond joins two of the starting surface's atoms, other than H and terminal groups, and counts as broken once it's 25% longer or another atom has gone into it. ICOHP (more negative for a stronger covalent bond, and not a bond energy) and the bond order ICOBI come from our DFT code's own, still provisional projection, and compare only between bonds of the same elements. Bader's charges are left out where their basins are in doubt. Löwdin's depend on the projection, and show only trends.", "added_atoms": [{"atoms": "1 H, bonded to 3 W", "height_over_those_Å": 1.08, "Bader_charge_e": -0.5, "Löwdin_charge_e": -0.22, "H–W": {"length_Å": 1.997, "range_Å": [1.92, 2.04], "ICOHP_eV": -1.66, "ICOBI": 0.22}}], "lowest_and_highest_added_atom_over_the_starting_top_Å": [1.1, 1.1], "mean_distance_to_the_nearest_like_added_atom_Å": {"H": 8.94}, "the_surface's_atoms": [{"atoms": "3 W, bonded to 1 H of the added atoms", "rise_Å": 0.02, "Bader_charge_e": [-0.07, 0.09], "change_of_Löwdin_charge_e": 0.04, "back_bonds_an_atom": {"before": 6.0, "kept": 6.0}, "kept_back_bonds": {"to": "W", "length_Å": [2.717, 2.728], "ICOHP_eV": [-2.6, -2.49], "ICOBI": [0.621, 0.594]}}], "broken_back_bonds_in_the_cell": 0}, "levels_eV": {"work_function_before_and_after": {"r²SCAN+rVV10": [4.93, 4.91], "RPBE": [4.64, 4.62], "rev-vdW-DF2": [5.0, 4.98]}, "its_change": {"r²SCAN+rVV10": -0.03, "RPBE": -0.02, "rev-vdW-DF2": -0.02}}, "other_structures": {"others_that_r²SCAN+rVV10_relaxed_to_within_0.01_to_0.2_eV_a_cell": 1, "some_with_other_sites_or_bonds (which needn't be the next lowest)": [{"r²SCAN+rVV10_energy_above_this_one_eV_a_cell": 0.09, "added_atoms": "1 H bonded to 2 W. Broken bonds of the surface's own: 0."}]}, "structure": {"about": "Relaxed in r²SCAN+rVV10, in Cartesian Å, and without its 36 deepest atoms.", "cell": [[10.485, 0.0, 0.0], [-3.813, 8.088, 0.0], [0.0, 0.0, 28.0]], "added": ["H 0.19 3.30 11.97"], "others": ["W 1.92 3.36 10.89", "W 9.53 2.01 10.89", "W -0.48 4.73 10.89", "W 5.24 7.41 10.88", "W 0.01 7.41 10.88", "W 4.29 2.02 10.88", "W 7.63 6.06 10.88", "W 1.44 0.64 10.88", "W 6.68 0.68 10.87", "W 4.76 4.71 10.87", "W 7.14 3.38 10.87", "W 2.38 6.07 10.87", "W 0.48 2.69 8.72", "W 0.95 5.39 8.72", "W -1.91 4.05 8.72", "W 2.86 1.35 8.72", "W 6.67 8.09 8.72", "W 8.10 1.34 8.71", "W 3.34 4.04 8.71", "W 5.24 0.00 8.71", "W 6.19 5.39 8.71", "W -1.43 6.74 8.71", "W 3.81 6.74 8.71", "W 5.72 2.69 8.71"]}, "run_times": ["r²SCAN+rVV10 relaxation of the starting surface in our DFT code, with other functionals' single points (60 atoms): 1,754 s on 16 vCPUs (AMD EPYC).", "r²SCAN+rVV10 relaxations of a gas in our DFT code, with other functionals' single points, 3 runs (1 to 2 atoms): 29 to 565 s each on 8 vCPUs (AMD EPYC).", "relaxations with the treatment undone, on the learned potential PET-MAD-S (1.6): 24 s on 32 vCPUs (AMD EPYC).", "r²SCAN+rVV10 relaxations of the surfaces that products leave behind, in our DFT code, with other functionals' single points, 2 runs (59 to 60 atoms): 633 to 1,235 s each on 32 vCPUs (AMD EPYC).", "basin hopping on the learned potentials PET-MAD-XS and PET-MAD-S (1.6), 2 runs (61 atoms): 512 to 635 s each on 16 vCPUs (AMD EPYC).", "r²SCAN+rVV10 relaxations of a coverage's candidates in our DFT code, with other functionals' single points (61 atoms): 1,434 s on 32 vCPUs (AMD EPYC).", "relaxations with a learned potential, and not DFT (61 atoms): 1 s on one shared H100."]}